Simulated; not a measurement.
{"formula": "Na8Mn4O11", "space_group": "P1", "property": "orbital make-up of the electronic states", "method": {"name": "r²SCAN+U (U = 1.7 eV on Mn), with Löwdin's projections of the states", "program": "our DFT code", "known_error": "In our tests on eleven compounds of Cr to Ni, VASP's U, which acts on other orbitals than our DFT code's, gave the d states 1 to 9 points more of the valence edge, in one made the lowest empty state another band's, and moved the d states' centre up by up to 0.4 eV and the anion's p down by up to 0.6 in the five where those were compared, while another choice of orbitals often changes a share by 10 to 60% of itself."}, "notes": ["Our DFT code projects the states on free atoms' orbitals, made orthogonal by Löwdin's method, and our own script averages over energy, so counts and shares are approximate.", "A shell's centre is the mean energy of the middle 80% of its filled states, over all its element's atoms, and its marks are the means around their 10% and 90% points. Its count includes its share of the bonds, so a formally empty shell has one too.", "What a shell has below the lowest energy that is counted, as in the 2s bands of N, O and F, is left out, so its count can be short.", "Energies are from the valence-band top, and states are counted down to −12 eV. A shell may have gaps between its marks, so its centre is a mean and needn't be a level. Weight in a distant band can pull a mark far out, and the centre too.", "The U lowers the filled states of the shell that it acts on and raises the empty ones, so these figures depend on its size.", "The shares of the highest filled and the lowest empty state are means over any states that are degenerate with them. Those within 0.3 eV can differ, since a flatter band nearby can outweigh that state.", "The rest of the states lies in shells that aren't named, such as most elements' outer s, or in no orbital, as between the atoms. Most metals' empty p shells aren't projected on, so their neighbours' counts and shares take in part of that weight.", "The remaining notes are on the crystal's structure and ground state.", "In our tests on oxides, the gap in r²SCAN with a U missed measured ones by 0.5 eV on average, and was about as often too wide as too narrow.", "r²SCAN+U can choose the wrong magnetic order, or give one to a crystal that really has none."], "caution": "The crystal's structure or ground state is in some doubt; see the notes after the results.", "structure": {"cell": {"a": 5.295, "b": 5.629, "c": 9.129, "alpha": 72.16, "beta": 85.23, "gamma": 80.51}, "sites": [["Na", "1a", 0, 0, 0], ["Na", "1a", 0.0039, 0.4237, 0.6285], ["Na", "1a", 0.0096, 0.7215, 0.3127], ["Na", "1a", 0.2514, 0.466, 0.0566], ["Na", "1a", 0.4851, 0.8884, 0.1411], ["Na", "1a", 0.5229, 0.5583, 0.4778], ["Na", "1a", 0.5534, 0.1945, 0.8031], ["Na", "1a", 0.7613, 0.972, 0.5609], ["Mn", "1a", 0.2618, 0.1478, 0.3926], ["Mn", "1a", 0.2689, 0.8307, 0.7207], ["Mn", "1a", 0.7315, 0.6252, 0.9044], ["Mn", "1a", 0.755, 0.299, 0.2287], ["O", "1a", 0.0988, 0.1177, 0.2111], ["O", "1a", 0.1751, 0.8193, 0.5218], ["O", "1a", 0.3547, 0.1769, 0.5822], ["O", "1a", 0.3794, 0.845, 0.9097], ["O", "1a", 0.4115, 0.4482, 0.2774], ["O", "1a", 0.6024, 0.9987, 0.338], ["O", "1a", 0.6056, 0.6, 0.7179], ["O", "1a", 0.6643, 0.289, 0.027], ["O", "1a", 0.8417, 0.6204, 0.1019], ["O", "1a", 0.9131, 0.3277, 0.4078], ["O", "1a", 0.9167, 0.8992, 0.7916]], "relaxed_in": "r²SCAN+U (U = 1.7 eV on Mn)", "starting_structure": "a calculated one from the Open Quantum Materials Database"}, "values": {"filled_shells": {"Mn 3d": {"electrons_per_atom": 4.9, "centre_eV": -3.7, "lower_mark_eV": -5.4, "upper_mark_eV": -1.1}, "O 2p": {"electrons_per_atom": 5.1, "centre_eV": -2.67, "lower_mark_eV": -4.8, "upper_mark_eV": -1.0}}, "shares_within_0.3_eV_of_the_valence_band_top_percent": {"O 2p": 63, "Mn 3d": 31, "the rest": 6}, "shares_within_0.3_eV_of_the_conduction_band_bottom_percent": {"Mn 3d": 53, "O 2p": 39, "the rest": 8}, "shares_of_the_highest_filled_state_percent": {"O 2p": 66, "Mn 3d": 29, "the rest": 6}, "shares_of_the_lowest_empty_state_percent": {"Mn 3d": 53, "O 2p": 36, "the rest": 11}}, "ground_state": {"method": "r²SCAN+U", "program": "our DFT code", "energy_above_hull_meV_per_atom": 20, "magnetic_order": "ferrimagnetic"}, "notes_on_the_results": {"notes": ["The remaining notes are on the crystal's structure and ground state.", "Its opposed Mn moments are equal, as in an antiferromagnet, and it counts as ferrimagnetic only because no symmetry relates their sites.", "The electrons with a U may settle in several states, and this is the lowest that a search found in this cell."]}, "run_times": {"this_property": ["Our DFT code, r²SCAN+U single point with density of states (23 atoms, 75 k-points, 847-point k-mesh for the density of states, spin-polarised): 5.2 min on 16 vCPUs (AMD EPYC)."]}}